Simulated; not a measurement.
{"formula": "Sr2Pt2Ag", "space_group": "Immm", "property": "relaxed structure and formation energy", "method": {"name": "r²SCAN", "program": "our DFT code", "known_error": "On alloys and other crystals with few anions or none in our tests, it missed measured formation enthalpies by 0.05 eV per atom and volumes by 1.5% on average. Its competing phases and elements may have used any of our builds. Put on one zero, their energies agreed within 0.13 meV per atom in nine of ten, but about one magnetic run in fifty ended in another state."}, "notes": ["A learned potential took the relaxation's first steps, and DFT finished it. No distortion of lower symmetry was looked for, except any that an order of spins or orbitals brings, so the crystal may be unstable against one.", "The values with spin–orbit coupling rest on a further run, with no atom moved. All the others leave it out. In our tests on six compounds, our DFT code and VASP differed by 0.01 eV per atom on average in the coupling's effect on the formation energy.", "The hull is built from a list of measured and predicted phases of these elements, in the same method. Most of those were relaxed by a learned potential and then loosely by DFT, which in a few left the potential's cell as it was.", "In our tests the cohesive energies of 22 transition metals missed by 0.4 eV per atom on average, and a compound carries its elements' errors in proportion.", "The states at the Fermi level are averaged over about 0.1 eV.", "The formation energy is relative to fcc Sr (ferromagnetic in r²SCAN, unlike the real metal; the moments lower that metal by about 8 meV per Sr atom), fcc Pt and fcc Ag.", "Our list of phases has no other structure of this formula, so none was compared."], "structure": {"cell": {"a": 4.625, "b": 5.772, "c": 8.994}, "sites": [["Sr", "4i", 0, 0, 0.3012], ["Pt", "4g", 0, 0.2669, 0], ["Ag", "2b", 0, 0.5, 0.5]], "relaxed_in": "r²SCAN", "before_relaxation": {"source": "a calculated one from the Alexandria database", "space_group": "Immm", "cell": {"a": 4.643, "b": 5.849, "c": 9.054}, "sites": [["Sr", "4i", 0, 0, 0.3], ["Pt", "4g", 0, 0.2699, 0], ["Ag", "2b", 0, 0.5, 0.5]]}}, "values": {"formation_energy_eV_per_atom": -0.748, "energy_above_hull_meV_per_atom": 0, "cohesive_energy_eV_per_atom": 4.31, "band_gap_eV": 0.0, "states_at_fermi_level_per_eV_per_atom": 0.31, "unenhanced_sommerfeld_coefficient_mJ_per_K2_per_mol_of_atoms": 0.73, "density_g_per_cm3": 9.31, "volume_Å3_per_atom": 24.01, "magnetic_order": "none", "formation_energy_with_spin_orbit_eV_per_atom": -0.713, "band_gap_with_spin_orbit_eV": 0.0, "states_at_fermi_level_with_spin_orbit_per_eV_per_atom": 0.32, "dimensions_of_bonding": 3, "is_polar": false, "nearest_neighbours_Å": {"Pt–Pt": 2.69, "Pt–Ag": 2.78, "Sr–Pt": 3.12}, "neighbours": {"Sr": "6 Pt (2 at 3.12 and 4 at 3.22 Å), 4 Ag (2 at 3.39 and 2 at 3.56 Å) and 5 Sr (1 at 3.58 and 4 at 3.81 Å)", "Pt": "2 Pt at 2.69 and 3.08 Å, 2 Ag at 2.78 Å and 6 Sr (2 at 3.12 and 4 at 3.22 Å)", "Ag": "4 Pt at 2.78 Å and 8 Sr (4 at 3.39 and 4 at 3.56 Å) [icosahedron]"}, "lowest_mixture_of_other_formulas": [{"formula": "Sr2Pt3", "space_group": "Cmce", "share_of_atoms": 0.5, "formation_energy_eV_per_atom": -0.945, "structure_is_from": "OQMD"}, {"formula": "SrAg2", "space_group": "Imma", "share_of_atoms": 0.3, "formation_energy_eV_per_atom": -0.287, "structure_is_from": "the Materials Project"}, {"formula": "SrPt", "space_group": "P6_3/mmc", "share_of_atoms": 0.2, "formation_energy_eV_per_atom": -0.902, "structure_is_by_analogy": true}], "energy_above_that_mixture_meV_per_atom": -10}, "notes_on_the_results": {"notes": ["The relaxed crystal is itself among the listed phases, one from Alexandria.", "No lower state came from starting with parallel spins."]}, "run_times": {"relaxation_and_ground_state": ["The learned potential PET-MAD, first guess at the structure, which DFT may not use (5 atoms): 13 s on 4 vCPUs (AMD EPYC).", "Our DFT code, r²SCAN single point, 5 runs (5 atoms): from 6 s (240 k-points, light settings) to 12 s (784 k-points) on 4 vCPUs (AMD EPYC), summing to 47 s.", "Our DFT code, r²SCAN relaxation (5 atoms, 384 k-points, 4 steps): 18 s on 4 vCPUs (AMD EPYC).", "Our DFT code, r²SCAN single point with band energies (5 atoms, 432 k-points, bands at 322 k-points): 11 s on 16 vCPUs (AMD EPYC).", "Our DFT code, r²SCAN single point with density of states (5 atoms, 245 k-points, 1,960-point k-mesh for the density of states): 16 s on 4 vCPUs (AMD EPYC).", "Our DFT code, r²SCAN+SOC single point with density of states (5 atoms, 245 k-points, 1,960-point k-mesh for the density of states): 21 s on 16 vCPUs (AMD EPYC).", "Together these used 15 vCPU-minutes."]}}